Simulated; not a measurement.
{"formula": "MgCdTe2", "space_group": "P-4m2", "property": "piezoelectric response", "method": {"name": "r²SCAN+rVV10, from the Berry phases and stresses of strained cells, the Born charges and the vibrations at Γ, at 0 K, with the response to a field in r²SCAN", "program": "dft", "known_error": "In our tests of r²SCAN on three crystals like wurtzite, d₃₃ was 2 to 20% from the measured one, and a soft crystal's coefficients, or those whose electrons' and atoms' parts largely cancel, can be much further off."}, "notes": ["The coefficients are the independent ones of one domain, in Voigt's notation, with x along a and y in the plane of a and b. e is for a held strain, and d for a free crystal.", "The values leave out spin–orbit coupling.", "The remaining notes are on the crystal's structure and ground state.", "The gap in r²SCAN+rVV10 is typically 20 to 30% too narrow, by our tests.", "With spin–orbit coupling a gap in r²SCAN+rVV10 is usually too narrow, so it needn't be nearer the real one than the gap without."], "caution": "Some of these results are doubtful; see the notes after them.", "values": {"largest_longitudinal_e_C_per_m2": 0.14, "largest_longitudinal_d_pC_per_N": 3.8, "largest_shear_d_pC_per_N": 7.1, "size_of_hydrostatic_d_pC_per_N": 0.0, "largest_longitudinal_g_mV_m_per_N": 48.6, "largest_thickness_coupling_k2_percent": 0.4, "largest_shear_thickness_coupling_k2_percent": 1.1, "largest_clamped_film_e31f_C_per_m2": 0.14, "largest_harvesting_figure_GPa": 0.2, "e_C_per_m2": {"e15": -0.12, "e31": -0.13}, "d_pC_per_N": {"d15": -6.2, "d31": -3.6}, "elastic_constants_GPa": {"C11": 62.6, "C12": 24.6, "C13": 35.2, "C33": 49.9, "C44": 18.7, "C66": 8.0}}, "structure": {"cell": {"a": 4.589, "c": 6.454}, "sites": [["Mg", "1a", 0, 0, 0], ["Cd", "1c", 0.5, 0.5, 0.5], ["Te", "2g", 0, 0.5, 0.2445]], "relaxed_in": "r²SCAN+rVV10", "starting_structure": "a calculated one from the Materials Project"}, "ground_state": {"method": "r²SCAN+rVV10", "program": "dft", "energy_above_hull_meV_per_atom": 3, "magnetic_order": "none"}, "notes_on_the_results": {"notes": ["The longitudinal e is largest in size along (x, y, z) = (0.82, 0.00, 0.58), at −0.14 C/m². Of that, +0.59 comes from the electrons with the atoms held, and −0.73 from the atoms' shifts.", "A plate's most nearly longitudinal thickness vibration has a coupling k² of up to 0.4%, with the plate's normal along (x, y, z) = (0.81, 0.00, 0.58). Along it, the static permittivity with the cell held is 8.7, and the stiffness against stretching is 66 GPa. A shear thickness vibration's k² is up to 1.1%, with the normal along (x, y, z) = (0.50, 0.50, 0.71). Its motion is along (x, y, z) = (0.71, −0.71, 0.00), with an e of 0.13 C/m² in size and a stiffness at zero field of 18.8 GPa. The static permittivity along that normal is 8.6.", "In a film that its substrate holds in the plane, the transverse coefficient e₃₁,f, which is the charge on its faces for a stretch in the plane, is up to 0.14 C/m² in size, with the film's normal along (x, y, z) = (0.81, 0.00, 0.59). With that normal, e₃₁,f is +0.14 C/m² for a stretch along (x, y, z) = (0.00, 1.00, 0.00), against +0.13 for one across that. Of the +0.14, −0.55 comes from the electrons with the atoms held, and +0.69 from the atoms' shifts. The harvesting figure e₃₁,f²/ε is up to 0.2 GPa, with the normal along (x, y, z) = (0.81, 0.00, 0.59), where the film's relative permittivity is 8.7.", "In size, the largest longitudinal d is 3.8 pC/N, along (x, y, z) = (0.82, 0.00, 0.58). The largest voltage coefficient g of a plate with electrodes on its faces, which is d over the free crystal's permittivity, both along its normal, is 48.6 mV m/N, along (x, y, z) = (0.81, 0.00, 0.58). The largest shear coefficient of any cut is 7.1 pC/N in size, with the field along c, and the shear in the plane normal to the field. The crystal isn't polar, so an equal pressure on all sides gives no polarisation.", "The electrons' and the atoms' parts largely cancel, so e and the figures that follow from it are rough."]}, "run_times": {"this_property": ["r²SCAN+rVV10 finite-difference Γ-point phonons with their ground state (4 atoms, 108 k-points): 36 s on 4 vCPUs (AMD EPYC).", "r²SCAN DFPT permittivity and Born charges with their ground state (4 atoms, 108 k-points, 108-point k-mesh for the density and further k-points of its own for the field's response): 43 s on 4 vCPUs (Intel Xeon 6975P-C).", "r²SCAN+rVV10 single point with Berry-phase polarisation, 5 runs (4 atoms, 144 k-points): 17 to 30 s each on 4 vCPUs (AMD EPYC), summing to 2.0 min.", "Together these used 13 vCPU-minutes."]}}